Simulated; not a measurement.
{"formula": "Ta2MoPt", "space_group": "P4/mmm", "property": "relaxed structure and formation energy", "method": {"name": "r²SCAN", "program": "our DFT code", "known_error": "On alloys and other crystals with few anions or none in our tests, it missed measured formation enthalpies by 0.05 eV per atom and volumes by 1.5% on average. Its competing phases and elements may have used any of our builds. Put on one zero, their energies agreed within 0.13 meV per atom in nine of ten, but about one magnetic run in fifty ended in another state."}, "notes": ["A learned potential took the relaxation's first steps, and DFT finished it. No distortion of lower symmetry was looked for, except any that an order of spins or orbitals brings, so the crystal may be unstable against one.", "The values with spin–orbit coupling rest on a further run, with no atom moved. All the others leave it out. In our tests on six compounds, our DFT code and VASP differed by 0.01 eV per atom on average in the coupling's effect on the formation energy.", "The hull is built from a list of measured and predicted phases of these elements, in the same method. Most of those were relaxed by a learned potential and then loosely by DFT, which in a few left the potential's cell as it was.", "In our tests the cohesive energies of 22 transition metals missed by 0.4 eV per atom on average, and a compound carries its elements' errors in proportion.", "The states at the Fermi level are averaged over about 0.1 eV.", "The formation energy is relative to bcc Ta, bcc Mo and fcc Pt.", "Our list of phases has no other structure of this formula, so none was compared."], "values": {"formation_energy_eV_per_atom": -0.382, "energy_above_hull_meV_per_atom": 82, "cohesive_energy_eV_per_atom": 7.19, "band_gap_eV": 0.0, "states_at_fermi_level_per_eV_per_atom": 0.77, "unenhanced_sommerfeld_coefficient_mJ_per_K2_per_mol_of_atoms": 1.81, "density_g_per_cm3": 16.34, "volume_Å3_per_atom": 16.58, "magnetic_order": "none", "formation_energy_with_spin_orbit_eV_per_atom": -0.392, "band_gap_with_spin_orbit_eV": 0.0, "states_at_fermi_level_with_spin_orbit_per_eV_per_atom": 0.79, "dimensions_of_bonding": 3, "is_polar": false, "nearest_neighbours_Å": {"Ta–Mo": 2.79, "Ta–Pt": 2.79}, "neighbours": {"Ta": "4 Mo at 2.79 Å, 4 Pt at 2.79 Å and 6 Ta (4 at 3.11 and 2 at 3.42 Å)", "Mo": "8 Ta at 2.79 Å and 4 Pt at 3.11 Å", "Pt": "8 Ta at 2.79 Å and 4 Mo at 3.11 Å"}, "shortest_distances_of_other_pairs_Å": {"Mo–Mo": 3.42, "Pt–Pt": 3.42}, "lowest_mixture_of_other_formulas": [{"formula": "Ta6Mo5Pt", "space_group": "Immm", "share_of_atoms": 0.6, "formation_energy_eV_per_atom": -0.313, "structure_is_from": "Alexandria"}, {"formula": "TaPt", "space_group": "P4/mmm", "share_of_atoms": 0.4, "formation_energy_eV_per_atom": -0.69, "structure_is_by_analogy": true}], "energy_above_that_mixture_meV_per_atom": 82}, "structure": {"cell": {"a": 4.404, "c": 3.42}, "sites": [["Ta", "2e", 0, 0.5, 0.5], ["Mo", "1a", 0, 0, 0], ["Pt", "1c", 0.5, 0.5, 0]], "relaxed_in": "r²SCAN", "before_relaxation": {"source": "a calculated one from the Alexandria database", "space_group": "P4/mmm", "cell": {"a": 4.428, "c": 3.439}, "sites": [["Ta", "2e", 0, 0.5, 0.5], ["Mo", "1a", 0, 0, 0], ["Pt", "1c", 0.5, 0.5, 0]]}}, "notes_on_the_results": {"notes": ["No lower state came from starting with parallel or opposed spins."]}, "run_times": {"relaxation_and_ground_state": ["The learned potential PET-MAD, first guess at the structure, which DFT may not use (4 atoms): 7 s on 4 vCPUs (Intel Xeon).", "Our DFT code, r²SCAN single point, 11 runs: from 4 s (4 atoms, 448 k-points, light settings) to 18 s (8 atoms, 224 k-points, spin-polarised, light settings) on 4 vCPUs (Intel Xeon), summing to 2.0 min.", "Our DFT code, r²SCAN relaxation (4 atoms, 588 k-points, 5 steps): 7 s on 4 vCPUs (Intel Xeon).", "Our DFT code, r²SCAN relaxation (4 atoms, 3,146 k-points, 4 steps): 7 s on 16 vCPUs (Intel Xeon).", "Our DFT code, r²SCAN single point with band energies (4 atoms, 686 k-points, bands at 312 k-points): 20 s on 4 vCPUs (Intel Xeon).", "Our DFT code, r²SCAN single point with density of states (4 atoms, 2,873 k-points): 21 s on 4 vCPUs (Intel Xeon).", "Our DFT code, r²SCAN+SOC single point with density of states (4 atoms, 2,873 k-points): 18 s on 16 vCPUs (Intel Xeon).", "Together these used 18 vCPU-minutes."]}}